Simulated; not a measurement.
{"formula": "CaMo2O4", "space_group": "Fd-3m", "property": "effective masses", "method": {"name": "r²SCAN+U without spin–orbit coupling or phonons, as the bare bands' conductivity masses, averaged over each edge's carriers at 300 K", "program": "The DFT code and BoltzTraP2 26.3.1"}, "notes": ["The distance to the next band is the least at one k-point, among the states within 0.1 eV of the edge.", "The moments are held in their order, which a real crystal may have lost at 300 K. Another order, even of nearly the same energy, can halve or double a heavy mass.", "These masses can depend strongly on the U, and with the same U two codes differed by a quarter in one of our tests. Real carriers in such a crystal may hop as small polarons, which are left out.", "The remaining notes are on the crystal's structure and ground state.", "The gap in r²SCAN+U may be too narrow, but a U on Mo or W can also open a gap in a crystal that is really a metal.", "r²SCAN+U can choose the wrong magnetic order, or give one to a crystal that really has none."], "caution": "Some of these results are doubtful; see the notes after them.", "values": {"electron_mass_mₑ": 0.5, "electron_density_of_states_mass_mₑ": 0.48, "effective_density_of_conduction_states_at_300_K_per_cm3": 8.4e+18, "distance_to_the_next_conduction_band_of_its_spin_eV": 0.27, "hole_mass_mₑ": 6.2, "hole_density_of_states_mass_mₑ": 8.3, "effective_density_of_valence_states_at_300_K_per_cm3": 6e+20, "distance_to_the_next_valence_band_of_its_spin_eV": 0.0}, "structure": {"origin_choice": 2, "cell": {"a": 9.142}, "sites": [["Ca", "8a", 0.125, 0.125, 0.125], ["Mo", "16d", 0.5, 0.5, 0.5], ["O", "32e", 0.2656, 0.2656, 0.2656]], "relaxed_in": "r²SCAN+U (U = 2.7 eV on Mo)", "starting_structure": "a calculated one from the Materials Project"}, "ground_state": {"method": "r²SCAN+U", "program": "dft", "energy_above_hull_meV_per_atom": 34, "magnetic_order": "antiferromagnetic"}, "notes_on_the_results": {"notes": ["The magnetic cell is twice as large as the crystal's primitive cell. That folds the bands, so the next band can be the same one, brought from another wavevector.", "The remaining notes are on the crystal's structure and ground state.", "The crystal lies 34 meV per atom above another structure of this formula, one from the Materials Project in space group Pnma.", "In its magnetic order, a distortion strains the crystal by up to 2.2% and shifts atoms by up to 0.06 Å, which is averaged out in the structure that is given.", "A U works against bonds between atoms of Mo or W, and favours moments in their place: in our tests with r²SCAN, it removed the pairs of MoO₂'s measured structure, and took the real La₂Mo₂O₇ from 9 to 67 meV per atom above the hull. Here such atoms have moments and lie near enough to bond, so those moments, the structure and any gap may be false, and the crystal may seem more stable than it is."], "on_the_method": {"known_error": "We have no test on magnets or on bands as narrow as its holes', whose masses depend strongly on the functional and the U, and whose real carriers often hop as small polarons."}}, "run_times": {"this_property": ["r²SCAN+U single point with band energies, 5 runs (28 atoms, 96 k-points, spin-polarised): from 49 s (bands at 24 k-points) to 4.6 min (bands at 320 k-points) on 16 vCPUs (AMD EPYC), summing to 13 min.", "BoltzTraP2, band interpolation and Boltzmann transport (28 atoms, 20 bands, 236 irreducible k-points): 6 s on 4 vCPUs (Intel Xeon).", "Together these used 3.4 vCPU-hours."]}}